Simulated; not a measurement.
{"formula": "Ba2MnO4", "space_group": "Pnma", "property": "a calculation that gave no result", "of": {"calculation": "magnetocrystalline anisotropy", "settings": {"functional": "r2SCAN", "self-consistent": false}}, "method": {"name": "magnetocrystalline anisotropy, for the crystal as relaxed in r²SCAN+U (U = 1.7 eV on Mn)", "program": "dft"}, "notes": ["The remaining notes are on the crystal's structure and ground state.", "In our tests on oxides, the gap in r²SCAN with a U missed measured ones by 0.5 eV on average, and was about as often too wide as too narrow.", "r²SCAN+U can choose the wrong magnetic order, or give one to a crystal that really has none."], "caution": "The crystal's structure or ground state is in some doubt; see the notes after the results.", "structure": {"cell": {"a": 7.669, "b": 5.786, "c": 10.491}, "sites": [["Ba", "4c", 0.0004, 0.25, 0.1977], ["Ba", "4c", 0.3585, 0.25, 0.9172], ["Mn", "4c", 0.288, 0.25, 0.5754], ["O", "4c", 0.0169, 0.25, 0.8919], ["O", "4c", 0.1755, 0.25, 0.4212], ["O", "8d", 0.2011, 0, 0.6418]], "relaxed_in": "r²SCAN+U (U = 1.7 eV on Mn)", "starting_structure": "a guess, made by putting other elements into another crystal's structure, and relaxing or resizing it with learned potentials"}, "ground_state": {"method": "r²SCAN+U", "program": "dft", "energy_above_hull_meV_per_atom": 89, "magnetic_order": "antiferromagnetic"}, "notes_on_the_results": {"notes": ["The anisotropy is not settled, since the spins' response to spin–orbit coupling comes out unstable. An unstable response may be the method's fault, or the calculated collinear order may be no minimum.", "The remaining notes are on the crystal's structure and ground state.", "The crystal's relaxation moved far from the starting structure.", "The crystal's relaxation began in space group P2_1/c with 28 atoms in the primitive cell, and ended within 0.03 Å of the higher symmetry of space group Pnma.", "Another structure of this formula, one from the Materials Project in space group I4/mmm, lies 62 meV per atom below the crystal."]}, "run_times": {"this_calculation": ["r²SCAN single point with force-theorem magnetic anisotropy, stopped by an error, 3 runs (28 atoms, 24 k-points, spin-polarised): 60 s to 3.9 min each on 16 vCPUs, summing to 6.3 min."]}}